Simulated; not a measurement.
{"formula": "PbSe", "space_group": "Fm-3m", "property": "relaxed structure and formation energy", "method": {"name": "r²SCAN+rVV10", "program": "dft", "known_error": "On compounds with a large volume per atom in our tests, it missed measured formation enthalpies by 0.06 eV per atom and volumes by 1.7% on average. Its competing phases and elements may have used one too. Put on one zero, their energies agreed within 0.13 meV per atom in nine of ten, but about one magnetic run in fifty ended in another state."}, "notes": ["The hull is built from a list of measured and predicted phases of these elements, in the same method. Most of those were relaxed by a learned potential and then loosely by DFT, which in a few left the potential's cell as it was.", "Without spin–orbit coupling, which lowers free atoms of Tl, Pb, Bi and Po, the cohesive energy is too high.", "The formation energy is relative to fcc Pb and trigonal Se.", "Without spin–orbit coupling, the gap in r²SCAN+rVV10 of a compound of Pb, Bi or Po can be far wider than the real one, as it is in PbTe and Bi₂Te₃.", "With spin–orbit coupling a gap in r²SCAN+rVV10 is usually too narrow, so it needn't be nearer the real one than the gap without."], "caution": "Some of these results are doubtful; see the notes after them.", "structure": {"cell": {"a": 6.14}, "sites": [["Pb", "4a", 0, 0, 0], ["Se", "4b", 0.5, 0.5, 0.5]], "relaxed_in": "r²SCAN+rVV10", "before_relaxation": {"source": "a guess, made by putting other elements into a known structure and scaling its cell", "space_group": "R3m", "cell": {"a": 4.267, "c": 11.243}, "sites": [["Pb", "3a", 0, 0, 0], ["Se", "3a", 0, 0, 0.4634]]}}, "values": {"formation_energy_eV_per_atom": -0.669, "energy_above_hull_meV_per_atom": 0, "cohesive_energy_eV_per_atom": 3.57, "band_gap_eV": 0.56, "gap_is_direct": true, "least_direct_gap_eV": 0.56, "density_g_per_cm3": 8.21, "volume_Å3_per_atom": 28.94, "magnetic_order": "none", "formation_energy_with_spin_orbit_eV_per_atom": -0.563, "band_gap_with_spin_orbit_eV": 0.0, "states_at_fermi_level_with_spin_orbit_per_eV_per_atom": null, "dimensions_of_bonding": 3, "is_polar": false, "nearest_neighbours_Å": {"Pb–Se": 3.07}, "neighbours": {"Pb": "6 Se at 3.07 Å [PbSe₆ octahedron]", "Se": "6 Pb at 3.07 Å"}, "lowest_mixture_of_other_formulas": [{"formula": "PbSe2", "space_group": "I4/mcm", "share_of_atoms": 0.75, "formation_energy_eV_per_atom": -0.416, "structure_is_from": "the Materials Project"}, {"formula": "Pb", "share_of_atoms": 0.25}], "energy_above_that_mixture_meV_per_atom": -358}, "measured": ["Measured at 298 K: a = 6.121 Å (Noda et al., Acta Crystallographica C, 1987; COD 9011360). The relaxed volume is 0.9% larger.", "The measured enthalpy of formation is −0.514 ± 0.031 eV per atom, by oxide-melt solution calorimetry, taken here to be of the form with space group Fm-3m (Deore et al., American Mineralogist, 2008).", "The measured band gap is 0.145 eV, at 4.2 K, by magneto-optical Landau-level spectroscopy, on a film, taken here to be of the form with space group Fm-3m (Krizman et al., arXiv:1810.10490, 2018).", "The measured slope of the gap with temperature is 0.45 meV/K, from a linear fit shared with its tin alloys, from 77 to 300 K, by optical transmission, on a single-crystal film (Strauss, Physical Review, 1967).", "The measured distance between the levels that may invert is 0.145 eV, at 4.2 K, by magneto-optical Landau-level spectroscopy, on a film (Krizman et al., arXiv:1810.10490, 2018).", "The measured topological class is trivial, by scanning tunnelling spectroscopy and photoemission, on a single crystal (Gyenis et al., arXiv:1306.0043, 2013).", "The measured electron mass is 0.04 ± 0.008 mₑ, the transverse mass, at 4 K (quoted by Egerton, thesis, 1968).", "The measured hole mass is 0.034 ± 0.007 mₑ, the transverse mass, at 4 K (quoted by Egerton, thesis, 1968).", "The measured positron lifetime in the perfect crystal is 220 ps (quoted by Kuriplach and Barbiellini, arXiv:1308.5808, 2013).", "The measured bulk modulus is 47.9 GPa, at 298 K, by neutron diffraction under pressure, on a powder (Knight et al., 2022).", "Another published value of the bulk modulus is 54.1 GPa, at 300 K (quoted by Zhang et al., Physical Review B, 2009).", "The measured isotropic shear modulus is 26.2 GPa (quoted by Toher et al., arXiv:1611.05714, 2016).", "The measured isotropic Poisson's ratio is 0.291 (quoted by Toher et al., arXiv:1611.05714, 2016).", "The measured hardness is 0.44 GPa, a Vickers hardness, under about 2 N, by indentation, on a polycrystal (Schmidt, thesis, 2014).", "The measured Debye temperature is about 153 K, from the low-temperature heat capacity, on a polycrystal (Pan et al., arXiv:1604.03822, 2016).", "The measured melting point is 1351 K (quoted by Mousatov and Hartnoll, arXiv:1908.04792, 2019).", "The measured heat capacity is 25.1 J/(K·mol of atoms), at 298 K (quoted by the CRC Handbook of Chemistry and Physics, 2000).", "The measured standard entropy is 51.25 J/(K·mol of atoms), at 298 K (quoted by the CRC Handbook of Chemistry and Physics, 2000).", "The measured linear thermal expansion is 19.4 × 10⁻⁶/K, at room temperature (quoted by Shi et al., Applied Physics Letters, 2000).", "The measured Grüneisen parameter is 2, at 298 K, by neutron diffraction, on a powder (Knight et al., Materials Advances, 2022).", "The measured thermal conductivity of the lattice is about 1.9 W/(m K), at room temperature, by laser flash, on a single crystal (Androulakis et al., arXiv:1108.2109, 2011).", "The measured static permittivity is 210 (quoted by Weerdenburg et al., The Journal of Physical Chemistry C, 2024).", "The measured electronic permittivity is 23, from the refractive index (quoted by Egerton, thesis, 1968).", "The measured electron mobility is 1000 cm²/(V s), at 295 K, by the Hall effect, on a single crystal (quoted by Egerton, thesis, 1968).", "The measured hole mobility is 930 cm²/(V s), at 295 K, by the Hall effect, on a single crystal (quoted by Egerton, thesis, 1968).", "The measured elastic constants are C₁₁ = 123.7 GPa, C₁₂ = 19.3 GPa and C₄₄ = 15.9 GPa, at 300 K (quoted by Zhang et al., Physical Review B, 2009).", "A measured enthalpy of formation is usually for about 298 K, and from the elements in their standard states. It includes zero-point motion and the heat that the compound and its elements take up from 0 K, which a calculated formation energy leaves out.", "A measured gap includes the effects of vibrations and of spin–orbit coupling, which usually narrow it, and an optical one is lower again by the exciton's binding. Where the gap is indirect, a value that isn't said to be direct or indirect may be the lowest direct gap.", "Measured: band gap 0.27 eV (approximate).", "Measured: band gap 0.26 eV (NaCl type, at L).", "Measured: cohesive energy 523 kJ/mol (heats of formation).", "Measured: density 8.1 g/cm³ (clausthalite, 288 K).", "Measured: density 8.3 g/cm³.", "Measured: density 8.269 g/cm³ (clausthalite, X-ray).", "Measured: formation enthalpy -24.6 kcal/mol (298 K).", "Measured: formation enthalpy -102.9 kJ/mol (298 K).", "Measured: formation enthalpy -25.1 kcal/mol, or -0.544 eV/atom (298 K, hot-zone calorimetry).", "Measured: smallest direct gap 0.29 eV (rocksalt, 300 K).", "Measured: smallest direct gap 0.29 eV (rocksalt, 300 K, direct).", "Measured: volume 28.67 Å³/atom (298 K, diffraction).", "Measured: volume 28.71 Å³/atom (diffraction)."], "notes_on_the_results": {"notes": ["DFT reaches this structure both by itself and after a learned potential has taken the relaxation's first steps. No distortion of lower symmetry was looked for, except any that an order of spins or orbitals brings, so the crystal may be unstable against one.", "The values with spin–orbit coupling rest on a further run, with no atom moved. All the others leave it out. In our tests on four compounds of Pb, formation energies lay 0.12 eV per atom below measured enthalpies on average without the coupling, and 0.03 below with it. Its states at the Fermi level have no value with spin–orbit coupling, since the mesh of k-points doesn't resolve so few.", "With a gap as narrow as this crystal's, r²SCAN+rVV10 can put the wrong valley lowest, as it does in Ge.", "The crystal's relaxation began in space group R3m with 2 atoms in the primitive cell, and ended within 0.03 Å of the higher symmetry of space group Fm-3m.", "Through its 6 Se, Pb shares edges with 12 Pb, and corners with 6 Pb (Pb–Se–Pb 180°).", "The crystal's strongest bonds, judged by their lengths, formed layers before its relaxation, and now form a three-dimensional network. A bond that joins them, Pb–Se, has shortened from 3.36 to 3.07 Å.", "An estimate puts this formula's other structure higher. It rests on a stored DFT result in the DFT code's r²SCAN+rVV10. The nearest is in space group Cmcm, and is estimated to lie about 35 meV per atom higher.", "The relaxed crystal is itself among the listed phases, one from the Materials Project, and the Materials Project or the COD lists a sample in its space group.", "No moments survive from a start with parallel spins.", "The band gap is direct, at L.", "With spin–orbit coupling any gap is at most 0.03 eV."]}, "run_times": {"relaxation_and_ground_state": ["The learned potential PET-MAD, first guess at the structure, which DFT may not use (2 atoms): 11 s on 4 vCPUs (Intel Xeon).", "r²SCAN+rVV10 single point, 3 runs (2 atoms): from 6 s (162 k-points, spin-polarised) to 9 s (6×6×6 k-mesh) on 4 vCPUs (AMD EPYC), summing to 21 s.", "r²SCAN+rVV10 relaxation, 7 runs (2 atoms): from 7 s (100 k-points, 5 steps) to 11 s (162 k-points, 8 steps) on 4 vCPUs (AMD EPYC), summing to 56 s.", "r²SCAN+rVV10 single point with band energies, 2 runs (2 atoms, 7×7×7 k-mesh): 6 s (bands at 8 k-points) and 8 s (bands at 191 k-points) on 4 vCPUs (AMD EPYC).", "r²SCAN+rVV10+SOC single point with band energies (2 atoms, 6×6×6 k-mesh, bands at 6 k-points): 7 s on 4 vCPUs (AMD EPYC).", "r²SCAN+rVV10+SOC single point with density of states (2 atoms, 13×13×13 k-mesh): 23 s on 16 vCPUs (AMD EPYC).", "Together these used 13 vCPU-minutes."]}}